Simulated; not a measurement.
{"formula": "MgZr2TiN", "space_group": "P4/mmm", "property": "Bader charges", "method": {"name": "r²SCAN, with Bader's analysis of the density", "program": "our DFT code", "known_error": "In our tests on over 100 crystals, our DFT code's and VASP's mean charges of an element differed by 0.01 e in the median, and by about 0.3 e at most, in perchlorates, where our DFT code's match a calculation with all the electrons."}, "notes": ["A Bader charge is not an oxidation state: in a salt it's usually smaller, and in an alloy it also counts how the atoms share the space.", "Our own script averages the atoms' charges, and gives any maximum of the density on a bond between two like atoms of a non-metal or metalloid to those atoms.", "Electrons between the atoms, as in an electride, count as an atom's unless the density has a maximum there.", "The remaining notes are on the crystal's structure and ground state.", "r²SCAN can give a metal moments that are too large, or that the real one lacks, and can choose the wrong order."], "structure": {"cell": {"a": 4.581, "c": 4.097}, "sites": [["Mg", "1a", 0, 0, 0], ["Zr", "2e", 0, 0.5, 0.5], ["Ti", "1c", 0.5, 0.5, 0], ["N", "1d", 0.5, 0.5, 0.5]], "relaxed_in": "r²SCAN", "starting_structure": "a calculated one from the Alexandria database"}, "values": {"mean_charges_e": {"Mg": 1.42, "Zr": 0.27, "Ti": 0.31, "N": -2.26}, "mean_basin_volumes_Å3": {"Mg": 6.5, "Zr": 23.5, "Ti": 18.6, "N": 13.9}}, "ground_state": {"method": "r²SCAN", "program": "our DFT code", "energy_above_hull_meV_per_atom": 55, "magnetic_order": "antiferromagnetic"}, "run_times": {"this_property": ["Our DFT code, r²SCAN single point with Bader charges (10 atoms, 512 k-points, spin-polarised): 42 s on 4 vCPUs (AMD EPYC)."]}}